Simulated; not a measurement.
{"formula": "BiCo3O8", "space_group": "C2/m", "property": "orbital make-up of the electronic states", "method": {"name": "r²SCAN+U (U = 2.3 eV on Co), with Löwdin's projections of the states", "program": "our DFT code", "known_error": "In our tests on eleven compounds of Cr to Ni, VASP's U, which acts on other orbitals than our DFT code's, gave the d states 1 to 9 points more of the valence edge, in one made the lowest empty state another band's, and moved the d states' centre up by up to 0.4 eV and the anion's p down by up to 0.6 in the five where those were compared, while another choice of orbitals often changes a share by 10 to 60% of itself."}, "notes": ["Our DFT code projects the states on free atoms' orbitals, made orthogonal by Löwdin's method, and our own script averages over energy, so counts and shares are approximate.", "A shell's centre is the mean energy of the middle 80% of its filled states, over all its element's atoms, and its marks are the means around their 10% and 90% points. Its count includes its share of the bonds, so a formally empty shell has one too.", "What a shell has below the lowest energy that is counted, as in the 2s bands of N, O and F, is left out, so its count can be short.", "Energies are from the valence-band top, and states are counted down to −12 eV, or −17 for Bi 6s. A shell may have gaps between its marks, so its centre is a mean and needn't be a level. Weight in a distant band can pull a mark far out, and the centre too.", "The U lowers the filled states of the shell that it acts on and raises the empty ones, so these figures depend on its size.", "The shares of the highest filled and the lowest empty state are means over any states that are degenerate with them. Those within 0.3 eV can differ, since a flatter band nearby can outweigh that state.", "The rest of the states lies in shells that aren't named, such as most elements' outer s, or in no orbital, as between the atoms. Most metals' empty p shells aren't projected on, so their neighbours' counts and shares take in part of that weight.", "These states are calculated without spin–orbit coupling, which would split Bi 6p.", "The remaining notes are on the crystal's structure and ground state.", "In our tests on oxides, the gap in r²SCAN with a U missed measured ones by 0.5 eV on average, and was about as often too wide as too narrow.", "r²SCAN+U can choose the wrong magnetic order, or give one to a crystal that really has none.", "With a U, an order of the d orbitals can distort a crystal far more than it really does."], "caution": "The crystal's structure or ground state is in some doubt; see the notes after the results.", "structure": {"cell": {"a": 9.623, "b": 5.602, "c": 6.133, "beta": 122.1}, "sites": [["Bi", "2a", 0, 0, 0], ["Co", "2c", 0, 0, 0.5], ["Co", "4f", 0.25, 0.25, 0.5], ["O", "4i", 0.2338, 0, 0.684], ["O", "4i", 0.2571, 0, 0.2944], ["O", "8j", 0.0216, 0.2352, 0.2955]], "relaxed_in": "r²SCAN+U (U = 2.3 eV on Co)", "starting_structure": "a calculated one from the Materials Project"}, "values": {"filled_shells": {"Bi 6s": {"electrons_per_atom": 1.2, "centre_eV": -8.96, "lower_mark_eV": -9.6, "upper_mark_eV": -4.2}, "Bi 6p": {"electrons_per_atom": 1.0, "centre_eV": -4.29, "lower_mark_eV": -5.8, "upper_mark_eV": -1.4}, "Co 3d": {"electrons_per_atom": 7.0, "centre_eV": -3.13, "lower_mark_eV": -5.9, "upper_mark_eV": -0.7}, "O 2p": {"electrons_per_atom": 4.8, "centre_eV": -2.96, "lower_mark_eV": -5.6, "upper_mark_eV": -0.6}}, "shares_within_0.3_eV_of_the_valence_band_top_percent": {"O 2p": 68, "Co 3d": 30, "the rest": 2}, "shares_within_0.3_eV_of_the_conduction_band_bottom_percent": {"Co 3d": 81, "O 2p": 16, "Bi 6p": 1, "the rest": 2}, "shares_of_the_highest_filled_state_percent": {"O 2p": 74, "Co 3d": 23, "the rest": 2}, "shares_of_the_lowest_empty_state_percent": {"Co 3d": 51, "O 2p": 35, "Bi 6p": 8, "the rest": 7}}, "ground_state": {"method": "r²SCAN+U", "program": "our DFT code", "energy_above_hull_meV_per_atom": 196, "magnetic_order": "antiferromagnetic"}, "notes_on_the_results": {"notes": ["The remaining notes are on the crystal's structure and ground state.", "The crystal's relaxation began in space group R-3m with 12 atoms in the primitive cell, and didn't keep that symmetry.", "Another structure of this formula, one from the Materials Project in space group P4_32_12, lies 14 meV per atom below the crystal.", "The electrons with a U may settle in several states, and this is the lowest that a search found in this cell."]}, "run_times": {"this_property": ["Our DFT code, r²SCAN+U single point with density of states (24 atoms, 75 k-points, 726-point k-mesh for the density of states, spin-polarised): 3.2 min on 16 vCPUs (Intel Xeon)."]}}